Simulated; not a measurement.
{"formula": "Cd2TeSe", "space_group": "I-42d", "property": "point defect", "of": {"defect": "Te on Cd's site"}, "method": {"name": "HSE06 supercell at one k-point, with the atoms held where r²SCAN+rVV10 left them after a search in PBEsol, and corrected for its size", "program": "VASP 6.6.1, with our DFT code for the band gap and the permittivities, and pydefect 0.10.1 for the correction", "known_error": "This sort of defect wasn't checked systematically, but donors' levels deeper than 0.1 eV were 0.3 eV from measured ones on average, and anion vacancies' 0.5 eV."}, "notes": ["Charges from +4 to −2 were calculated, in a supercell of 48 atoms whose images lie 11.8 Å apart. There, at one mean-value k-point, away from Γ, VASP relaxed 27 defect structures with PBEsol, and then, with r²SCAN+rVV10, the best at each charge that the defect held. A relaxation stops, often at its first step in the second functional, once it is predicted to gain under 4 meV more in the first or 8 meV in the second, and that gain is counted. One that runs out of steps may have up to 50 meV left. The size correction (after Kumagai and Oba) uses a static permittivity of 10.3.", "The remaining notes are on the crystal's structure and ground state.", "Without spin–orbit coupling, a narrow gap in r²SCAN+rVV10 of a compound of Sb, Te, Hg or Tl can be too wide as well as too narrow.", "With spin–orbit coupling a gap in r²SCAN+rVV10 is usually too narrow, so it needn't be nearer the real one than the gap without."], "caution": "Some of these results are doubtful; see the notes after them.", "values": {"host_band_gap_eV": 1.47, "stable_charges": [2, 1, 0], "transition_levels": [{"charges": "+2/+1", "above_valence_band_eV": 0.27, "below_conduction_band_eV": 1.2}, {"charges": "+1/0", "above_valence_band_eV": 0.61, "below_conduction_band_eV": 0.86}]}, "structure": {"cell": {"a": 6.308, "c": 12.609}, "sites": [["Cd", "8d", 0.2721, 0.25, 0.125], ["Te", "4a", 0, 0, 0], ["Se", "4b", 0, 0, 0.5]], "relaxed_in": "r²SCAN+rVV10", "starting_structure": "a calculated one from the Alexandria database"}, "ground_state": {"method": "r²SCAN+rVV10", "program": "our DFT code", "energy_above_hull_meV_per_atom": 7, "magnetic_order": "none"}, "notes_on_the_results": {"notes": ["VASP then ran HSE06 on five of the defect's structures and on the perfect cell, with the atoms held. Those are the states that were stable in r²SCAN or might become so, and the hybrid hasn't tested any other charge. The valence-band top is the perfect cell's highest level, moved by r²SCAN's step from its k-point to the true top, and the gap of 1.5 eV is HSE06's by our DFT code. These values leave out spin–orbit coupling, which narrows the ground state's gap by 0.19 eV.", "As the Fermi level rises through the gap, the defect's charge goes from +2 to +1, then 0. (+2/+1) lies 0.27 eV above the valence-band top and 1.20 eV below the conduction-band bottom. (+1/0) lies 0.61 eV above the valence-band top and 0.86 eV below the conduction-band bottom. No negative state was found to be stable in the gap (though the crossing (0/−1) lies only 0.12 eV inside the conduction band).", "Counting from the valence-band top, the study from r²SCAN+rVV10's energies, in the same gap, has (+2/+1) at 0.18 eV; (+1/0) at 0.61 eV; (0/−1) at 1.37 eV.", "At a charge of +2, it has 2 Se at 2.76 to 2.83 Å and 2 Te at 2.89 Å, where Cd had 2 Se at 2.65 Å and 2 Te at 2.81 Å. At a charge of +1, with one unpaired electron and 86% of the atoms' spin on two Te, it has 2 Se at 2.74 to 2.78 Å and 2 Te at 2.89 to 3.33 Å, where Cd had 2 Se at 2.65 Å and 2 Te at 2.81 Å, and lies 0.6 Å off the site. At a charge of 0, it has 1 Se at 2.81 Å and 2 Te at 2.87 to 2.89 Å, where Cd had 2 Se at 2.65 Å and 2 Te at 2.81 Å (of which 1 Se is now 3.61 Å away), and lies 1.1 Å off the site.", "That near the valence-band top, and at so high a charge, (+2/+1) may not lie in the gap at all, given the error of the correction for the cell's size.", "Places off the site weren't searched at a charge of +4, and so small an ion may lie lower at one. Only the nearest neighbours are listed, so longer bonds may be left out."]}, "run_times": {"this_property": ["Our DFT code, r²SCAN single point, 2 runs (8 atoms): 8 s (36 k-points) and 12 s (147 k-points) on 4 vCPUs (AMD EPYC).", "Our DFT code, r²SCAN single point with band energies, 3 runs (8 atoms): from 8 s (75 k-points, bands at 4 k-points) to 13 s (36 k-points, bands at 39 k-points) on 4 vCPUs (AMD EPYC), summing to 30 s.", "Our DFT code, HSE06 single point (8 atoms, 75 k-points): 37 s on 16 vCPUs (AMD EPYC).", "Our DFT code, r²SCAN DFPT Γ-point phonons, permittivity and Born charges with their ground state (8 atoms, 5×5×5 k-mesh, 7×7×7 k-mesh for the density and further k-points of its own for the field's response): 2.1 min on 16 vCPUs (AMD EPYC).", "pydefect, finite-size charge corrections, 29 runs: 2 to 3 s each on 4 vCPUs, summing to 63 s.", "Its runs, timed or not, include those on the perfect crystal, and the semilocal search for the defect's structures."]}}